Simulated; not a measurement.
{"formula": "Cu2HgI3Br", "space_group": "Cm", "property": "relaxed structure and formation energy", "method": {"name": "r²SCAN+rVV10", "program": "dft"}, "notes": ["A learned potential took the relaxation's first steps, and DFT finished it. No distortion of lower symmetry was looked for, except any that an order of spins or orbitals brings, so the crystal may be unstable against one.", "The values with spin–orbit coupling rest on a further run, with no atom moved. All the others leave it out.", "The hull is built from a list of measured and predicted phases of these elements, in the same method. Most of those were relaxed by a learned potential and then loosely by DFT, which in a few left the potential's cell as it was.", "In our tests the cohesive energies of 22 transition metals missed by 0.4 eV per atom on average, and a compound carries its elements' errors in proportion.", "A label such as I1 counts that element's sites, in the structure's order.", "Our list of phases has no other structure of this formula, so none was compared.", "r²SCAN binds monovalent Cu in halides too weakly against divalent Cu and the metal, by 0.3 to 0.5 eV for each Cu atom in our tests against measurement. So it makes the real CuCl, CuBr and CuI unstable, and halides with less Cu too stable.", "r²SCAN+rVV10 puts Cu's and Ag's filled d levels too high, so such a compound's gap is typically 1 to 2 eV too narrow, and can close."], "structure": {"cell": {"a": 8.392, "b": 8.389, "c": 7.351, "beta": 123.77}, "sites": [["Cu", "4b", 0, 0.2446, 0], ["Hg", "2a", 0.0033, 0, 0.5073], ["I", "2a", 0.4071, 0, 0.7636], ["I", "4b", 0.3701, 0.2252, 0.2452], ["Br", "2a", 0.8757, 0, 0.7789]], "relaxed_in": "r²SCAN+rVV10", "before_relaxation": {"source": "a calculated one from the Open Quantum Materials Database", "space_group": "Cm", "cell": {"a": 8.573, "b": 8.525, "c": 7.552, "beta": 123.49}, "sites": [["Cu", "4b", 0, 0.2451, 0], ["Hg", "2a", 0.001, 0, 0.5052], ["I", "2a", 0.4016, 0, 0.7663], ["I", "4b", 0.3653, 0.2304, 0.2359], ["Br", "2a", 0.8832, 0, 0.7848]]}}, "values": {"formation_energy_eV_per_atom": -0.284, "energy_above_hull_meV_per_atom": 19, "cohesive_energy_eV_per_atom": 2.41, "band_gap_eV": 0.75, "gap_is_direct": true, "least_direct_gap_eV": 0.75, "density_g_per_cm3": 6.08, "volume_Å3_per_atom": 30.73, "magnetic_order": "none", "formation_energy_with_spin_orbit_eV_per_atom": -0.277, "band_gap_with_spin_orbit_eV": 0.65, "least_direct_gap_with_spin_orbit_eV": 0.65, "dimensions_of_bonding": 3, "is_polar": true, "nearest_neighbours_Å": {"Cu–Br": 2.46, "Cu–I": 2.59, "Hg–Br": 2.74}, "neighbours": {"Cu": "1 Br at 2.46 Å and 3 I at 2.59 Å [CuBrI₃ tetrahedron]", "Hg": "1 Br at 2.74 Å and 3 I (2 at 2.81 and 1 at 2.82 Å) [HgBrI₃ tetrahedron]", "I1": "2 Cu at 2.59 Å and 1 Hg at 2.82 Å", "I2": "2 Cu at 2.59 Å and 1 Hg at 2.81 Å", "Br": "2 Cu at 2.46 Å (113° apart) and 1 Hg at 2.74 Å"}, "lowest_mixture_of_other_formulas": [{"formula": "Cu4I5", "space_group": "I-4", "share_of_atoms": 0.529, "formation_energy_eV_per_atom": -0.215, "structure_is_from": "OQMD"}, {"formula": "HgI2", "space_group": "Cmc2_1", "share_of_atoms": 0.202, "formation_energy_eV_per_atom": -0.332, "structure_is_from": "the Materials Project"}, {"formula": "HgBr", "space_group": "I4/mmm", "share_of_atoms": 0.151, "formation_energy_eV_per_atom": -0.492, "structure_is_from": "the Materials Project"}, {"formula": "Cu3Br4", "space_group": "P-43m", "share_of_atoms": 0.118, "formation_energy_eV_per_atom": -0.405, "structure_is_from": "OQMD"}], "energy_above_that_mixture_meV_per_atom": 19}, "notes_on_the_results": {"notes": ["Through its 3 I and 1 Br, Cu shares corners with 4 Cu (Cu–Br/I–Cu 108 to 113°) and 4 Hg. Through its 3 I and 1 Br, Hg shares corners with 8 Cu.", "The formation energy is relative to fcc Cu, solid Hg, solid I₂ and solid Br₂.", "No lower state came from starting with parallel or opposed spins.", "The band gap is direct, at Γ."], "on_the_method": {"known_error": "On compounds with a large volume per atom in our tests, it missed measured formation enthalpies by 0.06 eV per atom and volumes by 1.7% on average. Its competing phases and elements may have used any of our builds. Put on one zero, their energies agreed within 0.13 meV per atom in nine of ten, but about one magnetic run in fifty ended in another state."}}, "run_times": {"relaxation_and_ground_state": ["The learned potential PET-MAD, first guess at the structure, which DFT may not use (7 atoms): 12 s on 4 vCPUs (AMD EPYC).", "r²SCAN+rVV10 single point, 6 runs (7 atoms): from 15 s (60 k-points, light settings) to 48 s (256 k-points) on 4 vCPUs (Intel Xeon), summing to 2.9 min.", "r²SCAN+rVV10 relaxation (7 atoms, 100 k-points, 6 steps): 14 s on 16 vCPUs (Intel Xeon).", "r²SCAN+rVV10 single point with band energies (7 atoms, 120 k-points, bands at 194 k-points): 34 s on 16 vCPUs (Intel Xeon).", "r²SCAN+rVV10 single point with band energies (7 atoms, 120 k-points, bands at 5 k-points): 24 s on 4 vCPUs (Intel Xeon).", "r²SCAN+rVV10+SOC single point with band energies (7 atoms, 60 k-points, bands at 9 k-points): 21 s on 16 vCPUs (Intel Xeon).", "Together these used 33 vCPU-minutes."]}}